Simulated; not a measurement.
{"formula": "Li2Sc2Au2InAl", "space_group": "P-4m2", "property": "Bader charges", "method": {"name": "r²SCAN, with Bader's analysis of the density", "program": "our DFT code", "known_error": "In our tests on over 100 crystals, our DFT code's and VASP's mean charges of an element differed by 0.01 e in the median, and by about 0.3 e at most, in perchlorates, where our DFT code's match a calculation with all the electrons."}, "notes": ["A Bader charge is not an oxidation state: in a salt it's usually smaller, and in an alloy it also counts how the atoms share the space.", "Our own script averages the atoms' charges, and gives any maximum of the density on a bond between two like atoms of a non-metal or metalloid to those atoms.", "The values leave out spin–orbit coupling.", "The remaining notes are on the crystal's structure and ground state.", "In an intermetallic compound, boride, carbide or silicide of a transition metal, the gap in r²SCAN can be too wide as well as too narrow."], "values": {"mean_charges_e": {"Li": 0.84, "Sc": 1.52, "Au": -2.62, "In": -0.43, "Al": 0.96}, "mean_basin_volumes_Å3": {"Li": 3.5, "Sc": 11.9, "Au": 33.8, "In": 25.4, "Al": 13.7}}, "structure": {"cell": {"a": 4.594, "c": 6.514}, "sites": [["Li", "2g", 0, 0.5, 0.2588], ["Sc", "1a", 0, 0, 0], ["Sc", "1c", 0.5, 0.5, 0.5], ["Au", "2g", 0, 0.5, 0.7328], ["In", "1b", 0.5, 0.5, 0], ["Al", "1d", 0, 0, 0.5]], "relaxed_in": "r²SCAN", "starting_structure": "a calculated one from the Open Quantum Materials Database"}, "ground_state": {"method": "r²SCAN", "program": "our DFT code", "energy_above_hull_meV_per_atom": 0, "magnetic_order": "none"}, "run_times": {"this_property": ["Our DFT code, r²SCAN single point with Bader charges (8 atoms, 256 k-points): 23 s on 4 vCPUs (Intel Xeon)."]}}